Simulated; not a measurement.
{"formula": "TaW", "space_group": "P2_1/m", "property": "optical response and colour of a metal", "method": {"name": "r²SCAN", "program": "dft", "known_error": "In our tests on 21 metals, its reflectance near 633 nm missed the measured one by 4 percentage points in the median, but by 19 to 28 in copper, TiN and AuAl₂, and in an earlier test by 38 in VN."}, "notes": ["The spectrum is that of independent particles, without local fields or spin–orbit coupling. The free electrons' damping isn't calculated, but taken as 0.1 eV. The transitions between bands are smeared by 0.1 eV, and their lifetimes, which would smooth peaks and dips, are left out.", "A reflectance is a flat surface's at normal incidence, and the colour is that of its mirror reflection in daylight. They and ε are means over polarisations. The film is free-standing and has that mean ε, and the sunlight is AM1.5G. The sphere is far smaller than the wavelength, and a value for a range is a mean over photon energy.", "The lowest plasmon is taken as the first energy at which ε₁ rises through zero with an ε₂ under 2, or under 5 if that zero is sharp. The strongest peak of energy loss can lie far higher. Over 8 eV ε₁ often grazes zero, so the plasmon can be many eV wide, and another zero could have counted. Its energy hasn't been tested against measurement."], "values": {"unscreened_plasma_energy_of_free_electrons_eV": 7.36, "least_unscreened_plasma_energy_over_polarisations_eV": 7.12, "polarisation_of_plasmon_and_onset": "none, as they are those of the mean ε", "lowest_plasmon_eV": 22.71, "interband_onset_eV": null, "reflectance_percent": {"450 nm": 52, "550 nm": 54, "633 nm": 57, "650 nm": 57}, "permittivity_at_633_nm": {"ε1": -1.9, "ε2": 22}, "interband_ε2": {"0.5 eV": 35, "0.75 eV": 25, "1 eV": 23, "1.25 eV": 21, "1.5 eV": 23, "2 eV": 21, "3 eV": 18, "5 eV": 16}, "plasmonic_quality_−ε1/ε2_at_633_nm": 0.09, "colour_CIELAB": {"L*": 79, "a*": 1, "b*": 3, "C*": 3}, "sunlight_absorbed_by_an_opaque_piece_percent": 36, "daylight_through_a_10_nm_film_percent": 21, "width_of_hyperbolic_range_eV": 0.0, "absorption_of_a_small_sphere_in_water_um2_per_um3": {"400 to 700 nm": 13, "700 to 1350 nm": 5.0}, "mean_interband_ε2_from_800_to_2500_nm": 24}, "structure": {"cell": {"a": 2.82, "b": 4.554, "c": 5.325, "beta": 100.76}, "sites": [["Ta", "2e", 0.1326, 0.25, 0.373], ["W", "2e", 0.6193, 0.25, 0.8777]], "relaxed_in": "r²SCAN", "starting_structure": "a calculated one from the Alexandria database"}, "ground_state": {"method": "r²SCAN", "program": "dft", "energy_above_hull_meV_per_atom": 40, "magnetic_order": "none"}, "notes_on_the_results": {"notes": ["The DFT code found the electrons' ground state again for the spectrum, with its own PAW datasets, at the structure that an earlier build had relaxed. Since the spectrum nears the absorption edge of a shell in those datasets' cores, the DFT code then generated new datasets on the fly, with more valence electrons, and repeated the SCF. The spectrum is from those. The spectrum's ε₁ includes, at each photon energy, the part from the empty bands above those that are summed, and from the atoms' cores where their datasets allow that.", "The free electrons' plasma energy is 7.36 eV (7.7 at 12° from c, 7.2 at 23° from a and 7.1 along b). The mean ε₁ first rises through zero at 2.30 eV, but with an ε₂ of 20 that is too damped to count as a plasmon. The lowest zero that is sharp, or has little loss, is the plasmon at 22.71 eV.", "Up to 8 eV, the mean ε₂ of the transitions between bands has a local peak of 20 at 5.7 eV. It is already over 1 at 0.3 eV, the lowest energy that is looked at, so no onset is given. A clear window, in which it stays under 1 just above the plasmon, is looked for only where the plasmon lies under 5 eV.", "At 633 nm, depending on the polarisation, the reflectance runs from 55 to 58%, a contrast of 3 points.", "The absorption of a small sphere of it in water has no strong, clear peak between 0.5 and 5 eV, but rises to 26 μm² per μm³ by 5 eV. The sphere's plasmon needs ε₁ near −3.5 and a small ε₂.", "From 2.05 eV to 2.80 eV, ε₁ is negative for one polarisation and positive for another, and that is the widest of several such stretches. But to count as hyperbolic it has to be larger in size than ε₂ in both, and no such range is 0.05 eV wide. Within that stretch it comes nearest at 2.24 eV, where ε is −1.1 + 20i along b and 1.1 + 20i perpendicular to the bc plane.", "The remaining notes are on the crystal's structure and ground state.", "The crystal lies 40 meV per atom above another structure of this formula, one from OQMD in space group Imma."]}, "run_times": {"this_property": ["r²SCAN single point with independent-particle optics (4 atoms, 896 k-points, 42 empty bands, k·p interpolation between 224 of the k-points): 1.7 min on 16 vCPUs (Intel Xeon)."]}}